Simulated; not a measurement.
{"formula": "Bi2O3", "space_group": "P2_1/c", "property": "point defect", "of": {"defect": "F on O's site", "site": ["O", "4e", 0.2163, 0.5614, 0.5748]}, "method": {"name": "DD-RSH-CAM supercell at one k-point, with the atoms held where r²SCAN left them after a search in PBEsol, and corrected for its size", "program": "VASP 6.6.1, with our DFT code for the band gap and the permittivities, and pydefect 0.10.1 for the correction", "known_error": "Seventeen donors' levels were 0.19 eV from measured ones on average, but the six deeper than 0.1 eV were 0.4 off and the worst 1.7."}, "notes": ["VASP then ran DD-RSH-CAM on four of the defect's structures and on the perfect cell, with the atoms held. Those are the states that were stable in r²SCAN or might become so, and the hybrid hasn't tested any other charge. The valence-band top is the perfect cell's highest level, moved by r²SCAN's step from its k-point to the true top, and the gap of 3.9 eV is DD-RSH-CAM's by our DFT code. These values leave out spin–orbit coupling, which narrows the ground state's gap by 0.24 eV. DD-RSH-CAM's share of exact exchange falls from 100% at short range to 18% at long range, which is the inverse of the crystal's electronic permittivity, and is half way between at 0.4 Å.", "Only the nearest neighbours are listed, so longer bonds may be left out.", "In our tests on nine oxides of Zn, Cd or main-group metals, DD-RSH-CAM's gap was always wider than the measured one, by 0.7 eV on average. So this gap may be too wide, and levels may lie nearer one edge or both than is given.", "The remaining notes are on the crystal's structure and ground state.", "With spin–orbit coupling a gap in r²SCAN is usually too narrow, so it needn't be nearer the real one than the gap without."], "caution": "Some of these results are doubtful; see the notes after them.", "values": {"host_band_gap_eV": 3.9, "stable_charges": null, "transition_levels": [{"charges": "+1/-1", "above_valence_band_eV": null, "below_conduction_band_eV": null}]}, "structure": {"cell": {"a": 9.309, "b": 7.342, "c": 10.114, "beta": 102.54}, "sites": [["Bi", "4e", 0.073, 0.1275, 0.1643], ["Bi", "4e", 0.2103, 0.5943, 0.0732], ["Bi", "4e", 0.2909, 0.1152, 0.9335], ["Bi", "4e", 0.4149, 0.5958, 0.8189], ["O", "4e", 0.0712, 0.1324, 0.825], ["O", "4e", 0.2163, 0.5614, 0.5748], ["O", "4e", 0.2217, 0.0466, 0.3434], ["O", "4e", 0.2683, 0.1966, 0.6136], ["O", "4e", 0.3068, 0.6419, 0.2838], ["O", "4e", 0.4187, 0.6481, 0.0304]], "relaxed_in": "r²SCAN", "starting_structure": "a calculated one from the Materials Project"}, "ground_state": {"method": "r²SCAN", "program": "our DFT code", "energy_above_hull_meV_per_atom": 10, "magnetic_order": "none"}, "notes_on_the_results": {"notes": ["Charges from +1 to −1 were calculated, in a supercell of 80 atoms whose images lie 11.9 Å apart. There, at one mean-value k-point, away from Γ, VASP relaxed 14 defect structures with PBEsol, and then, with r²SCAN, the best at each charge that the defect held. A relaxation stops, often at its first step in the second functional, once it is predicted to gain under 4 meV more in the first or 8 meV in the second, and that gain is counted. One that runs out of steps may have up to 50 meV left. The size correction (after Kumagai and Oba) uses a static permittivity of 22 to 86 by axis. Of three sites it is on the one that is lowest at a charge of +1, by 0.06 and 0.34 eV in PBEsol. Its other charges were started only there, and on another site its levels may differ. Of the six sites that O has, only three were calculated.", "The study in r²SCAN has these doubts. At a charge of −1, but for the move of the conduction-band bottom to HSE06's, electrons are bound hardly more deeply than in the perfect crystal, if at all, and may lie on the host. So that charge isn't counted. Whether a charge more negative than +1 is stable isn't known, since that turns on an energy that this method can't give. The hybrid ran only on its structures, so a level beside a charge of −1 isn't settled here either.", "As the Fermi level rises through the gap, the defect's charge seems to go from +1 to −1. (+1/−1) isn't settled, and came out 3.32 eV above the valence-band top and 0.58 eV below the conduction-band bottom. It takes more than one electron at once (negative U), and there the charge 0 lies 0.20 eV higher.", "Counting from the valence-band top, the study from r²SCAN's energies, in HSE06's gap of 3.3 eV, has (+1/−1) at 2.81 eV. That puts (+1/−1) 0.52 eV below HSE06's conduction-band bottom. Not all of that study's levels are settled.", "At a charge of +1, it has 3 Bi at 2.34 to 2.64 Å and 1 O at 2.70 Å, where O had 3 Bi at 2.15 to 2.53 Å and 1 O at 2.74 Å. At a charge of −1, it has 4 Bi at 2.37 to 2.84 Å and 3 O at 2.72 to 2.79 Å, where O had 3 Bi at 2.15 to 2.53 Å and 1 O at 2.82 Å, and lies 0.4 Å off the site, and one O atom has moved 0.9 Å off its site.", "The remaining notes are on the crystal's structure and ground state.", "The crystal lies 10 meV per atom above another structure of this formula, a measured one (COD 1526458) in space group P2_1/c too but with its atoms arranged differently.", "The ground state's band edges weren't searched for again with spin–orbit coupling, so its gap with that may be too wide.", "Without spin–orbit coupling, a wide gap in r²SCAN of an oxide of Bi is typically within about 10% of the measured edge of absorption."]}, "run_times": {"this_property": ["Our DFT code, r²SCAN DFPT permittivity and Born charges with their ground state (40 atoms, 24 k-points, further k-points of its own for the field's response): 85 s on 16 vCPUs (AMD EPYC).", "Our DFT code, RPA@r²SCAN dielectric matrix at one q-point with its ground state (40 atoms, 2 k-points, 2,815 empty bands, 100 eV screening cutoff): 4.5 min on 16 vCPUs (AMD EPYC).", "Our DFT code, DD-RSH-CAM single point (40 atoms, 18 k-points): 4.1 min on 32 vCPUs (AMD EPYC).", "Our DFT code, DD-RSH-CAM's screened stand-in single point with band energies (40 atoms, 18 k-points, bands at 3 k-points): 6.3 min on 32 vCPUs (AMD EPYC).", "Our DFT code, r²SCAN single point, 2 runs (40 atoms): 8 s (18 k-points) and 15 s (60 k-points) on 16 vCPUs (AMD EPYC).", "Our DFT code, HSE06 single point with band energies (40 atoms, 18 k-points, bands at 3 k-points): 5.5 min on 32 vCPUs (AMD EPYC).", "Our DFT code, r²SCAN single point with band energies (40 atoms, 36 k-points, bands at 4 k-points): 13 s on 16 vCPUs (AMD EPYC).", "Our DFT code, r²SCAN DFPT Γ-point phonons, permittivity and Born charges with their ground state (40 atoms, 24 k-points, further k-points of its own for the field's response): 4.1 min on 16 vCPUs (AMD EPYC).", "Our DFT code, r²SCAN DFPT Γ-point phonons with their ground state (40 atoms, 90 k-points): 15 min on 16 vCPUs (AMD EPYC).", "pydefect, finite-size charge corrections, 23 runs: 2 to 4 s each on 4 vCPUs (AMD EPYC), summing to 57 s.", "Its runs, timed or not, include those on the perfect crystal, and the semilocal search for the defect's structures."]}}